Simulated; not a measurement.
{"formula": "DyVO3", "space_group": "P2_1/c", "property": "magnetic ground state among collinear orders", "method": {"name": "r²SCAN+U (U = 1 eV on V)", "program": "our DFT code", "known_error": "On oxides and halides with a U in our tests, it told rightly whether a magnet has a net moment or is an antiferromagnet in 158 of 184, missed measured ordered moments by 0.3 μB on average, and gave an order to 10 of 11 that really have none. Its competing phases and elements may have used any of our builds. Put on one zero, their energies agreed within 0.13 meV per atom in nine of ten, but about one magnetic run in fifty ended in another state."}, "notes": ["The moments are spins alone, and a site's is that within a sphere whose radius is about 0.4 of its atom's shortest bond.", "A label such as V2 counts that element's sites, in the structure's order.", "Dy is calculated as trivalent, with its 4f electrons held in the core, so their moment and levels are left out. Its PAW file is pslibrary's, regenerated with an added f projector that was set by agreement with VASP.", "In our tests on oxides, the gap in r²SCAN with a U missed measured ones by 0.5 eV on average, and was about as often too wide as too narrow.", "With a U, an order of the d orbitals can distort a crystal far more than it really does."], "caution": "Some of these results are doubtful; see the notes after them.", "structure": {"cell": {"a": 7.516, "b": 5.271, "c": 5.65, "beta": 90.08}, "sites": [["Dy", "4e", 0.2501, 0.0221, 0.4283], ["V", "2a", 0, 0, 0], ["V", "2b", 0.5, 0, 0], ["O", "4e", 0.0564, 0.1952, 0.6898], ["O", "4e", 0.2502, 0.6124, 0.5389], ["O", "4e", 0.4416, 0.1849, 0.7014]], "relaxed_in": "r²SCAN+U (U = 1 eV on V)", "starting_structure": "a calculated one from the Materials Project"}, "values": {"magnetic_order_without_4f_moments": "antiferromagnetic", "kind_of_order_is_decided_in_this_method": true, "net_moment_without_4f_moments_μB_per_formula_unit": 0.0, "site_moments_without_4f_moments_μB": {"V2": [1.47, -1.47], "V1": [1.48, -1.48]}, "list_of_orders": [{"order": "the ground state's order (spins opposed in none of the V1–V2 pairs at 3.76 Å, all of the V2–V2 pairs at 3.86 Å and all of the V1–V1 pairs at 3.86 Å)", "energy_meV_per_magnetic_atom": -8.5}, {"order": "spins opposed in none of the V1–V2 pairs at 3.76 Å, half of the V2–V2 pairs at 3.86 Å and half of the V1–V1 pairs at 3.86 Å", "energy_meV_per_magnetic_atom": -5.5}, {"order": "parallel spins", "energy_meV_per_magnetic_atom": 0}, {"order": "spins opposed in all of the V1–V2 pairs at 3.76 Å, all of the V2–V2 pairs at 3.86 Å and all of the V1–V1 pairs at 3.86 Å", "energy_meV_per_magnetic_atom": 6.6}]}, "measured": ["The measured magnetic order of its V atoms is antiferromagnetic, in a G-type pattern, by neutron diffraction, on a single crystal (Reehuis et al., Physical Review B, 2011).", "A real order can be non-collinear, or repeat over a longer distance than any of the few arrangements that are calculated."], "ground_state": {"method": "r²SCAN+U", "program": "our DFT code", "energy_above_hull_meV_per_atom": 0}, "notes_on_the_results": {"notes": ["By their coarse meshes of k-points, the list's energies can be several meV off. The list's structure is the one to which the ground state's order relaxed, which favours that order. Once they have relaxed too, others can lie far closer to it.", "The crystal's structure is within 0.1 Å of space group Pnma.", "The crystal's relaxation began in space group Pnma with 20 atoms in the primitive cell, and didn't keep that symmetry.", "Spins are parallel out to 3.76 Å, and opposed in all of the V1–V1 pairs at 3.86 Å and in all of the V2–V2 pairs at 3.86 Å. The spins form alternating (001) layers, 2.8 Å apart. The pairs that O bridges at over 140° are V–O–V at 3.76 Å (143°), all parallel; and V–O–V at 3.86 Å (144 to 145°), all opposed.", "This is the lowest state found from 38 collinear starts. The list's distances and energies, per V, are from rougher runs with fewer k-points, on one structure close to the final one. With the two compared states relaxed and with the full k-points, this state lies 6.1 meV per V below parallel spins. The comparison of the orders took in three patterns of the longer V–O bonds within the crystal's VO₂ sheets, which hold its axes of 5.650 and 5.271 Å and lie 3.76 Å apart. Started afresh with the longer bonds lying nearer to the axis of 5.650 Å in every sheet, and then relaxed, the orders end at these energies in meV per V above this state: parallel spins, +6.2; opposed sheets (A type), +8.0; spins opposed only within the sheets (C type), +16.3; all neighbours opposed (G type), +13.6. Started afresh with the longer bonds lying nearer to each of those axes in turn, from sheet to sheet, and then relaxed, the orders end at these energies in meV per V above this state: parallel spins, +7.8; opposed sheets (A type), +17.6; spins opposed only within the sheets (C type), 0; all neighbours opposed (G type), +14.5. Started afresh with the longer bonds lying nearer to the axis of 5.271 Å in every sheet, and then relaxed, the orders end at these energies in meV per V above this state: parallel spins, +38; opposed sheets (A type), +29; spins opposed only within the sheets (C type), +18.3; all neighbours opposed (G type), +11.5. The comparison of the orders is with the lowest parallel spins, whose long bonds lie otherwise than this state's, so their difference isn't a coupling of the spins alone. The list leaves out further states.", "The electrons with a U may settle in several states, and this is the lowest that a search found in this cell. The orbitals with a U have less symmetry than the starting structure, and the atoms were free to follow."]}}